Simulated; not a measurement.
{"formula": "MgAu", "space_group": "Pm-3m", "property": "surface energy and work function", "of": {"face": "(1 0 0)", "terminations": ["Mg, with Au at 1.64 Å beneath it as cut", "Au, with Mg at 1.64 Å beneath it as cut"]}, "method": {"name": "r²SCAN on a slab", "program": "dft", "known_error": "In our r²SCAN tests, work functions were 0.2 eV too low on average and up to 0.7 (37 faces of 16 crystals), and five elements' mean surface energies within 21% of measurement; compounds' are untested."}, "notes": ["The surface stress is rough: in our test on one face of a metal, it went from 0.8 to 1.9 N/m with the mesh and the thickness.", "The cut breaks 37.4 Mg–Au (2.83 Å), 9.3 Au–Au (3.27 Å) and 9.3 Mg–Mg (3.27 Å) bonds per nm², for the two new faces together.", "The slab's two sides differ, so its energy and stress are their means, and any pair of numbers is in the order of the terminations.", "The slab is bare and stoichiometric. A learned potential (PET-OMat) chose its cut and starting positions, from which r²SCAN relaxed it, with its middle held. A reconstruction may have been missed, and no other thickness was tried.", "The values leave out spin–orbit coupling."], "caution": "The crystal's structure or ground state is in some doubt; see the notes after the results.", "values": {"mean_surface_energy_J_per_m2": 1.24, "work_function_eV": [3.26, 4.68], "mean_tensile_surface_stress_averaged_over_directions_N_per_m": 0.7, "outer_atoms_move_out_from_slab_middle_A": [{"Mg": -0.13}, {"Au": -0.12}]}, "structure": {"cell": {"a": 3.271}, "sites": [["Mg", "1a", 0, 0, 0], ["Au", "1b", 0.5, 0.5, 0.5]], "relaxed_in": "r²SCAN", "starting_structure": "a measured one from the Crystallography Open Database", "slab": {"atoms": 10, "thickness_A": 16.4, "surface_cell": {"a": 3.27, "b": 3.27, "gamma": 90.0}}}, "ground_state": {"method": "r²SCAN", "program": "dft", "energy_above_hull_meV_per_atom": 0, "magnetic_order": "none"}, "notes_on_the_results": {"notes": ["Another cut of this face gives 1.22 J/m².", "The remaining notes are on the crystal's structure and ground state.", "Learned potentials relaxed some other structures of this formula and put them higher, and DFT didn't calculate them, so one may still be lower."]}, "run_times": {"this_property": ["The learned potential PET-OMat, first guess at the structure, which DFT may not use (2 atoms): 10 s on 4 vCPUs (AMD EPYC).", "The learned potential PET-OMat, screening and relaxations of candidate slabs, 3 runs (at most 112 atoms): from 17 s (1 face) to 37 s (7 faces) on 16 vCPUs (AMD EPYC), summing to 73 s.", "r²SCAN relaxation in a fixed cell, 5 runs (cell with vacuum): from 11 s (10 atoms, 144 k-points, 4 steps) to 34 s (32 atoms, 40 k-points, 4 steps) on 16 vCPUs (AMD EPYC), summing to 1.7 min.", "r²SCAN single point, 3 runs (cell with vacuum): from 17 s (14 atoms, 204 k-points) to 45 s (32 atoms, 84 k-points) on 16 vCPUs (AMD EPYC), summing to 89 s.", "r²SCAN single point, 7 runs: from 12 s (2 atoms, 5,780 k-points) to 45 s (4 atoms, 2,940 k-points) on 4 vCPUs (AMD EPYC), summing to 3.3 min.", "Together these used 84 vCPU-minutes.", "These runs were for 5 cuts of its faces together."]}}